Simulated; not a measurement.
{"material": "amorphous MgO on InP", "family": "amorphous insulators on silicon, germanium and other cubic channels", "design": {"channel": "InP", "host": "Mg", "guest": null, "share": 0.4, "nitrogen": 0}, "what": "band alignment of amorphous MgO and InP(001), as the mean of 10 stacks", "method": "A stack is periodic, with two abrupt interfaces on InP(001), and has no native oxide, interlayer, hydrogen or fixed charge. Both of the channel's faces end in In. The insulator has just enough extra anions to take the electrons of the faces' cut bonds. The insulator was melted and quenched between the faces by the learned potential PET-MAD, with every mass set to 25 u, under restraints that keep the channel whole, its back bonds free of anions, the anions apart and the film unpolarised. Then r²SCAN relaxed it for up to about eight steps at one k-point, with the channel's inner planes held, and lined up the two sides by the potentials at their atoms. The insulator's edges are medians over 6 cells of the glass alone, which PET-MAD quenched and r²SCAN relaxed. They are from PBE0 with 1/ε∞ of exact exchange, in one snapshot of PET-MAD's zero-point and 300 K vibrations. The channel's edges are HSE06's at r²SCAN's lattice, with the valence edge raised as spin–orbit coupling raises r²SCAN's. The code is our DFT code, but for the channel's lattice and spin–orbit shift and the glass's ε∞, which are VASP's. The optical permittivity is from r²SCAN in VASP.", "check_against_measurements": {"summary": "This method failed its check, against internal photoemission from one group on 12 channels and photoemission from seven groups on silicon. Between channels, a change in the insulator's conduction edge over the channel's valence edge was 0.68 eV off (root mean square), where 0.5 was allowed and predicting no change gives 0.70. A change of insulator was 0.69 eV off for electrons, against 0.64, and 0.87 for holes, against 0.92. Without silica, both were about twice as far off as predicting no change. Against internal photoemission, the conduction edges of insulators other than silica lay 0.5 eV too low on silicon, on average, and 0.5 eV too high on germanium. Barriers for holes were 0.7 eV too high on average, and Al₂O₃'s and HfO₂'s on silicon 0.9 to 2.3 eV too high. Nine of the alloy channels weren't compared, SiGe among them. The channel's gap, which the barrier for electrons subtracts, is unchecked, as are the density, the permittivity and the bonds.", "properties": {}}, "caveats": ["The potential feels no long-range field, and it sets where the ions near the interface end up, and so the interface's dipole. Melting eight pairs again in r²SCAN moved their mean barriers by up to 0.7 eV, and the standard errors leave that out.", "A stack has a gap if r²SCAN gives it over 0.3 eV at its one k-point. The others are averaged in, and the mean is unsound if they are the majority.", "By our own rule, a cell is partly crystallised if its cations' strongest Bragg peak is over half a perfect crystal's. Glassy ones have 0.15 to 0.4 of it, and some lie between.", "The hybrid's gaps of these glasses can miss those of real films by about 2 eV either way. Silica's is 9.9 eV against a measured 8.9 (Afanas'ev and Stesmans, 2000)."], "percent_of_stacks_with_a_gap": 100.0, "channel_gap_ev": 1.329, "values": {"electron_barrier_ev": 2.18, "hole_barrier_ev": 2.151, "insulator_gap_ev": 5.66, "density_g_cm3": 2.906, "optical_permittivity": 2.899}, "standard_errors_of_sampling": {"electron_barrier_ev": 0.092, "hole_barrier_ev": 0.083, "insulator_gap_ev": 0.04, "density_g_cm3": 0.02, "optical_permittivity": 0.012}, "standard_deviation_between_stacks_ev": 0.232, "with_the_glass_edges_from": {"r2scan": {"electron_barrier_ev": 1.582, "hole_barrier_ev": 0.464}, "hse06": {"electron_barrier_ev": 1.709, "hole_barrier_ev": 1.277}, "dielectric_dependent_pbe0_at_rest": {"electron_barrier_ev": 2.3, "hole_barrier_ev": 2.318}}, "partly_crystallised_but_counted_with_the_rest": {"stacks": "0 of 10", "cells_of_the_glass": "0 of 6"}, "definitions": "The barrier for holes is the channel's valence edge less the insulator's, and that for electrons is the insulator's conduction edge less the channel's. By our own rule, the glass's valence edge passes over one filled level for every 20 anions, which in oxides usually puts it 0.2 to 0.7 eV under the highest, and with nitrogen can put it further. Its conduction edge passes over up to as many empty levels that are spread over fewer than ten atoms.", "run_times": ["r²SCAN and HSE06 on the channel's crystal in our DFT code (8 atoms): 28 s on 16 vCPUs (AMD EPYC).", "melt, quench and vibrations of the glass with PET-MAD, 6 runs (132 atoms): 2,167 to 2,276 s each on 4 vCPUs (AMD EPYC).", "r²SCAN relaxation of the glass in our DFT code, 6 runs (132 atoms): 111 to 925 s each on 16 vCPUs (AMD EPYC, Intel Xeon).", "levels of the glass in our DFT code, once with HSE06 and twice with dielectric-dependent PBE0, 6 runs (132 atoms): 323 to 548 s each on 16 vCPUs (AMD EPYC).", "melt and quench of the insulator on the channel with PET-MAD, 10 runs (282 atoms): 941 to 1,641 s each on 16 vCPUs (AMD EPYC, Intel Xeon).", "r²SCAN relaxation of the stack in our DFT code, 10 runs (282 atoms): 175 to 472 s each on 16 vCPUs (AMD EPYC, Intel Xeon)."]}